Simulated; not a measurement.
{"formula": "La2IrCu3Sn4", "space_group": "P-4m2", "property": "relaxed structure and formation energy", "method": {"name": "r²SCAN", "program": "dft", "known_error": "On alloys and other crystals with few anions or none in our tests, it missed measured formation enthalpies by 0.05 eV per atom and volumes by 1.5% on average. Its competing phases and elements may have used any of our builds. Put on one zero, their energies agreed within 0.13 meV per atom in nine of ten, but about one magnetic run in fifty ended in another state."}, "notes": ["A learned potential took the relaxation's first steps, and DFT finished it. No distortion of lower symmetry was looked for, except any that an order of spins or orbitals brings, so the crystal may be unstable against one.", "The values with spin–orbit coupling rest on a further run, with no atom moved. All the others leave it out.", "The hull is built from a list of measured and predicted phases of these elements, in the same method. Most of those were relaxed by a learned potential and then loosely by DFT, which in a few left the potential's cell as it was.", "In our tests the cohesive energies of 22 transition metals missed by 0.4 eV per atom on average, and a compound carries its elements' errors in proportion.", "The states at the Fermi level are averaged over about 0.1 eV.", "A label such as Cu1 counts that element's sites, in the structure's order.", "The formation energy is relative to double hcp La, fcc Ir, fcc Cu and grey Sn.", "Our list of phases has no other structure of this formula, so none was compared.", "r²SCAN puts grey tin, the reference for Sn, about 0.1 eV per atom too far below white tin, the metal (against the real difference in Mehl et al., arXiv:2010.07168). So a metal's formation energy can be about 0.1 eV too high for each Sn atom, as our fit to measured intermetallics also finds, with a wide scatter. That changes its energy above the hull only where elemental Sn is a competing phase."], "structure": {"cell": {"a": 4.525, "c": 10.586}, "sites": [["La", "2g", 0, 0.5, 0.2381], ["Ir", "1a", 0, 0, 0], ["Cu", "1b", 0.5, 0.5, 0], ["Cu", "2g", 0, 0.5, 0.6316], ["Sn", "1c", 0.5, 0.5, 0.5], ["Sn", "1d", 0, 0, 0.5], ["Sn", "2g", 0, 0.5, 0.8724]], "relaxed_in": "r²SCAN", "before_relaxation": {"source": "a calculated one from the Alexandria database", "space_group": "P-4m2", "cell": {"a": 4.565, "c": 10.627}, "sites": [["La", "2g", 0, 0.5, 0.2357], ["Ir", "1a", 0, 0, 0], ["Cu", "1b", 0.5, 0.5, 0], ["Cu", "2g", 0, 0.5, 0.6316], ["Sn", "1c", 0.5, 0.5, 0.5], ["Sn", "1d", 0, 0, 0.5], ["Sn", "2g", 0, 0.5, 0.8724]]}}, "values": {"formation_energy_eV_per_atom": -0.508, "energy_above_hull_meV_per_atom": 54, "cohesive_energy_eV_per_atom": 4.48, "band_gap_eV": 0.0, "states_at_fermi_level_per_eV_per_atom": 0.47, "unenhanced_sommerfeld_coefficient_mJ_per_K2_per_mol_of_atoms": 1.1, "density_g_per_cm3": 8.7, "volume_Å3_per_atom": 21.67, "magnetic_order": "none", "formation_energy_with_spin_orbit_eV_per_atom": -0.507, "band_gap_with_spin_orbit_eV": 0.0, "states_at_fermi_level_with_spin_orbit_per_eV_per_atom": 0.48, "dimensions_of_bonding": 3, "is_polar": false, "nearest_neighbours_Å": {"Cu–Sn": 2.55, "Ir–Sn": 2.64, "La–Ir": 3.39}, "neighbours": {"La": "2 Ir at 3.39 Å, 6 Cu (2 at 3.39 and 4 at 3.48 Å) and 8 Sn (4 at 3.41 and 4 at 3.58 Å) [1 more Sn at 3.87 Å]", "Ir": "4 Sn at 2.64 Å, 4 Cu at 3.20 Å and 4 La at 3.39 Å", "Cu1": "4 Sn at 2.64 Å, 4 Ir at 3.20 Å and 4 La at 3.39 Å", "Cu2": "5 Sn (1 at 2.55 and 4 at 2.66 Å) and 4 La at 3.48 Å", "Sn1 and Sn2": "4 Cu at 2.66 Å, 4 Sn at 3.20 Å and 4 La at 3.58 Å [distorted cuboctahedron]", "Sn3": "3 Cu (1 at 2.55 and 2 at 2.64 Å), 2 Ir at 2.64 Å and 4 La at 3.41 Å [1 more La at 3.87 Å]"}, "lowest_mixture_of_other_formulas": [{"formula": "LaCu2Sn2", "space_group": "P4/nmm", "share_of_atoms": 0.5, "formation_energy_eV_per_atom": -0.501, "structure_is_from": "the Materials Project"}, {"formula": "LaIrSn2", "space_group": "Cmcm", "share_of_atoms": 0.4, "formation_energy_eV_per_atom": -0.779, "structure_is_by_analogy": true}, {"formula": "Cu", "share_of_atoms": 0.1}], "energy_above_that_mixture_meV_per_atom": 54}, "notes_on_the_results": {"notes": ["No lower state came from starting with parallel or opposed spins."]}, "run_times": {"relaxation_and_ground_state": ["The learned potential PET-MAD, first guess at the structure, which DFT may not use (10 atoms): 19 s on 4 vCPUs (AMD EPYC).", "r²SCAN single point, 8 runs: from 15 s (10 atoms, 144 k-points, light settings) to 57 s (20 atoms, 72 k-points, spin-polarised, light settings) on 4 vCPUs (AMD EPYC), summing to 3.9 min.", "r²SCAN single point (20 atoms, 72 k-points, spin-polarised, light settings): 27 s on 16 vCPUs (Intel Xeon).", "r²SCAN relaxation (10 atoms, 192 k-points, 5 steps): 13 s on 16 vCPUs (AMD EPYC).", "r²SCAN single point with band energies (10 atoms, 196 k-points, bands at 121 k-points): 11 s on 16 vCPUs (AMD EPYC).", "r²SCAN single point with density of states (10 atoms, 147 k-points, 1,176-point k-mesh for the density of states): 12 s on 16 vCPUs (AMD EPYC).", "r²SCAN+SOC single point with density of states (10 atoms, 147 k-points, 1,176-point k-mesh for the density of states): 37 s on 16 vCPUs (AMD EPYC).", "Together these used 43 vCPU-minutes."]}}